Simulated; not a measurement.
{"reaction": "SeH(NHtBu) → SeH + NHtBu", "what": "Loss of NHtBu from (tert-butylamido)hydridoselenium as a radical, in the gas", "ligands": {"NHtBu": "tert-butylamido"}, "about": "Each species is calculated as one uncharged molecule in vacuum, in its lowest form found, whatever its form in a real solid, liquid or vapour. Molecules are chosen to fill series, and some have never been made.", "series": ["Loss of NHtBu from MH(NHtBu) as a radical, in the gas", "Loss of X from SeHX as a radical, in the gas", "Loss of NHtBu from Se(NHtBu)Z as a radical, in the gas"], "method": {"program": "The DFT code, in Gaussian basis sets, with all electrons and scalar relativity (X2C).", "structures": "Shapes, conformers and spins were searched with the learned potential OrbMol-v2. The lowest few of each spin were then relaxed in PBE0-D3(BJ), which also gave the harmonic vibrations. That used x2c-TZVPPall on C and H, and the energies' basis on other atoms.", "energies": "Single points on those structures, each with a search for lower electronic states, in x2c-TZVPPall (quadruple zeta from K on) with added diffuse functions, and with no counterpoise correction. Open shells are unrestricted, and so is a singlet where that lowers it. Each species has the spin that is lowest in ωB97M-V, which is the main method. ωB97M(2) is a double hybrid.", "CCSD(T)": "On restricted Hartree–Fock orbitals, in x2c-TZVPPall, plus MP2's change on going to x2c-QZVPPall with added diffuse functions. Hf to Hg instead have cc-pwCVTZ-PP and cc-pwCVQZ-PP, with core potentials. The valence is correlated, with any shells just under it, and the rest is frozen. It isn't extrapolated to a complete basis.", "thermal_terms": "An ideal gas at 1 bar, of rigid rotors with PBE0-D3(BJ)'s unscaled harmonic vibrations. The entropy of modes under about 100 cm⁻¹ is damped by Grimme's formula. Only one conformer counts, so entropies and free energies of floppy molecules are rough. All the methods share these terms, and the spin–orbit shift.", "charges_and_bond_orders": "Intrinsic charges and spin populations come from the DFT code's own form of intrinsic atomic orbitals, and bond orders are Wiberg–Mayer indices in similar orbitals.", "spin_orbit_coupling": "Only degenerate radicals' first-order lowering is counted, from their PBE0 orbitals, or for a free atom from the DFT code's built-in PBE atom."}, "check_against_measurements": "This reaction counts as unchecked, as the check had too few cases like it. On 36 measured main-group bond enthalpies (nearly all to H, halogens or alkyls, and none of them to Ga or In), ωB97M-V is off by a mean of 10 kJ/mol (3.1%), and passes the marks that were set beforehand.", "check_of_the_search": "Of 139 random reactions that were searched again, with 2.5 times the effort and other random starts, 0 of 263 species and 2 of 32 saddles came out over 4 kJ/mol lower. The largest fall in a barrier was 41 kJ/mol (13%). The reaction enthalpies moved by a mean of 0.1 kJ/mol (0.04%). That leaves out 1 whose repeat hadn't ended.", "products_less_reactants": {"enthalpy_at_298_K_kJ_per_mol": {"ωB97M-V": 218.6, "PBE0-D3(BJ)": 218.5, "r²SCAN-D4": 205.2, "ωB97M(2)": 229.7, "CCSD(T)": 222.5}, "agreement": "The 5 values agree on its sign. They span 25 kJ/mol, or 11% of ωB97M-V's.", "its_parts_kJ_per_mol": {"ωB97M-V electronic energy": 242.1, "spin–orbit shift": -10.6, "PBE0-D3(BJ) zero-point energy": -17.6, "heating to 298 K": 4.8}, "PBE0-D3(BJ)_entropy_at_298_K_J_per_mol_K": 160, "ωB97M-V_Gibbs_energy_at_1_bar_kJ_per_mol": {"298 K": 171, "500 K": 138, "700 K": 105}, "D3(BJ)_dispersion's_part_of_PBE0's_value_kJ_per_mol": 11.4}, "the_broken_bond_in_PBE0-D3(BJ)": {"ligand": "NHtBu", "distances_Å": {"Se–N": 1.836}, "bond_order": 0.98, "relaxed_force_constant_N_per_m": 283, "ligand's_intrinsic_charge_e": -0.18, "ligand's_Bader_charge_e": -0.31, "electronic_energy_to_part_the_unrelaxed_fragments_kJ_per_mol": 249, "their_relaxation_afterwards_kJ_per_mol": {"the rest": 0, "the ligand": -8}}, "ceilings_on_the_rate": {"method": "A rough ceiling, as no path was searched: the equilibrium constant, times the rate at which the two products would rejoin if every collision of hard spheres 5 Å across did so, and at most kT/h. A barrier to rejoining, a change of spin or the need to line up makes the real rate lower, perhaps by powers of ten. It's the forward rate alone, in the high-pressure limit, so a small molecule at a reactor's pressure can be far slower, and a surface far faster. The rates aren't checked against measurements, and an error of 10 kJ/mol changes one 8-fold at 300 °C. The methods share their entropies, whose error can be tenfold too, and isn't in the spread.", "200 °C": {"log10_of_the_rate_per_s": {"ωB97M-V": -5.9, "PBE0-D3(BJ)": -5.9, "r²SCAN-D4": -4.4, "ωB97M(2)": -7.1, "CCSD(T)": -6.3}, "spread_across_methods_in_powers_of_ten": 2.7, "in_ωB97M-V": {"set_by": "the products' parting", "ΔH_kJ_per_mol": 219, "log10_of_the_prefactor_of_exp(−ΔH/RT)_per_s": 18.3}}, "300 °C": {"log10_of_the_rate_per_s": {"ωB97M-V": -1.7, "PBE0-D3(BJ)": -1.7, "r²SCAN-D4": -0.5, "ωB97M(2)": -2.7, "CCSD(T)": -2.1}, "spread_across_methods_in_powers_of_ten": 2.2, "in_ωB97M-V": {"set_by": "the products' parting", "ΔH_kJ_per_mol": 219, "log10_of_the_prefactor_of_exp(−ΔH/RT)_per_s": 18.2}}, "400 °C": {"log10_of_the_rate_per_s": {"ωB97M-V": 1.2, "PBE0-D3(BJ)": 1.2, "r²SCAN-D4": 2.3, "ωB97M(2)": 0.4, "CCSD(T)": 0.9}, "spread_across_methods_in_powers_of_ten": 1.9, "in_ωB97M-V": {"set_by": "the products' parting", "ΔH_kJ_per_mol": 218, "log10_of_the_prefactor_of_exp(−ΔH/RT)_per_s": 18.2}}}, "species": [{"species": "SeH(NHtBu)", "name": "(tert-butylamido)hydridoselenium", "formula": "C4H11NSe", "spin": "singlet", "starts_relaxed": {"by the learned potential": 32, "by DFT, until clearly higher": 2}, "in_PBE0-D3(BJ)": {"bonds_to_the_centre": [{"ligand": "H", "count": 1, "distances_Å": {"Se–H": 1.483}, "bond_order": 0.94, "relaxed_force_constant_N_per_m": 309, "ligand's_intrinsic_charge_e": 0.03}, {"ligand": "NHtBu", "count": 1, "distances_Å": {"Se–N": 1.836}, "bond_order": 0.98, "relaxed_force_constant_N_per_m": 283, "ligand's_intrinsic_charge_e": -0.18}], "angles_degrees": {"H–Se–N": [101]}, "centre's_charge_e": {"intrinsic": 0.15, "Bader": 0.45}, "dipole_moment_D": 1.73, "highest_filled_level_eV": -6.64, "orbital_gap_eV": 6.23, "zero_point_energy_kJ_per_mol": 384.1, "entropy_at_298_K_J_per_mol_K": 376, "strongest_harmonic_infrared_bands_[cm⁻¹,km/mol]": [[577, 46], [2310, 54], [3042, 44], [3119, 43], [3137, 63]], "atoms_Å": "Se 0.000 0.000 0.000; H -0.294 1.257 0.729; C 3.812 -0.506 1.547; C 2.296 -0.420 1.685; C 1.930 0.708 2.644; C 1.748 -1.743 2.194; N 1.799 -0.189 0.318; H 4.271 -0.707 2.517; H 4.088 -1.305 0.857; H 4.226 0.433 1.172; H 0.847 0.785 2.760; H 2.306 1.667 2.280; H 2.358 0.530 3.632; H 2.031 -2.555 1.522; H 2.143 -1.957 3.188; H 0.660 -1.715 2.257; H 2.293 0.577 -0.119"}}, {"species": "SeH", "name": "selenium monohydride", "formula": "HSe", "spin": "doublet", "⟨S²⟩_in_ωB97M-V": 0.753, "starts_relaxed": {"by the learned potential": 8, "by DFT, until clearly higher": 1}, "in_PBE0-D3(BJ)": {"bonds_to_the_centre": [{"ligand": "H", "count": 1, "distances_Å": {"Se–H": 1.468}, "bond_order": 0.99, "relaxed_force_constant_N_per_m": 346, "ligand's_intrinsic_charge_e": 0.09}], "centre's_charge_e": {"intrinsic": -0.09, "Bader": 0.09}, "centre's_intrinsic_spin_population": 1.02, "dipole_moment_D": 0.48, "highest_filled_level_eV": -6.99, "orbital_gap_eV": 2.6, "zero_point_energy_kJ_per_mol": 14.5, "entropy_at_298_K_J_per_mol_K": 205, "strongest_harmonic_infrared_bands_[cm⁻¹,km/mol]": [[2429, 10]], "atoms_Å": "Se 0.000 0.000 0.000; H -0.220 0.365 1.405"}}, {"species": "NHtBu", "name": "tert-butylaminyl radical", "formula": "C4H10N", "smiles": "CC(C)(C)[NH]", "spin": "doublet", "⟨S²⟩_in_ωB97M-V": 0.754}], "run_times": ["search over shapes, conformers and spins, with the learned potential OrbMol-v2, 3 runs (2 to 17 atoms): 12 to 85 s each on 4 vCPUs (AMD EPYC).", "PBE0-D3(BJ) relaxations and vibrations, in the DFT code (17 atoms): 133 s on 8 vCPUs (AMD EPYC).", "single points in four functionals, with PBE0's charges and bond orders, in the DFT code (17 atoms): 84 s on 8 vCPUs (AMD EPYC).", "PBE0-D3(BJ) relaxations and vibrations, in the DFT code, 2 runs (2 to 15 atoms): 8 to 48 s each on 4 vCPUs (AMD EPYC).", "single points in four functionals, with PBE0's charges and bond orders, in the DFT code, 2 runs (2 to 15 atoms): 10 to 65 s each on 4 vCPUs (AMD EPYC).", "CCSD(T) in a triple-zeta basis, and MP2 in a quadruple-zeta one, in the DFT code, 2 runs (15 to 17 atoms): 133 to 163 s each on 16 vCPUs (AMD EPYC).", "CCSD(T) in a triple-zeta basis, and MP2 in a quadruple-zeta one, in the DFT code (2 atoms): 4 s on 4 vCPUs (AMD EPYC).", "PBE0-D3(BJ) single points of the two unrelaxed fragments, in the DFT code (15 atoms): 10 s on 4 vCPUs (AMD EPYC)."]}